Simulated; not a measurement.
{"formula": "Ba4MnRuO8", "space_group": "Cmmm", "property": "a calculation that gave no result", "of": {"calculation": "a core-hole calculation", "settings": {"element": "Ru", "functional": "hse06"}}, "method": {"name": "a core-hole calculation in HSE06, for the crystal as relaxed in r²SCAN+U (U = 1.7 eV on Mn)", "program": "dft"}, "notes": ["The remaining notes are on the crystal's structure and ground state.", "r²SCAN+U can choose the wrong magnetic order, or give one to a crystal that really has none."], "caution": "The crystal's structure or ground state is in some doubt; see the notes after the results.", "structure": {"cell": {"a": 5.75, "b": 13.087, "c": 5.748}, "sites": [["Ba", "4i", 0, 0.3557, 0], ["Ba", "4j", 0, 0.1425, 0.5], ["Mn", "2a", 0, 0, 0], ["Ru", "2c", 0.5, 0, 0.5], ["O", "4i", 0, 0.1476, 0], ["O", "4j", 0, 0.3477, 0.5], ["O", "8o", 0.2593, 0, 0.2587]], "relaxed_in": "r²SCAN+U (U = 1.7 eV on Mn)", "starting_structure": "a guess, made by putting other elements into another crystal's structure, and relaxing or resizing it with learned potentials"}, "ground_state": {"method": "r²SCAN+U", "program": "dft", "energy_above_hull_meV_per_atom": 0, "magnetic_order": "antiferromagnetic", "kind_of_order_is_decided_in_this_method": false}, "notes_on_the_results": {"notes": ["The DFT code gave no binding energy, since with the hole the supercell's moments or occupations changed by more than it allows for a hole.", "The remaining notes are on the crystal's structure and ground state.", "The magnetic order is undecided, since the lowest states are too close to rank with confidence.", "The crystal has moments on Ru, which has no U, and in our tests on such compounds the gap in r²SCAN+U was typically a third of HSE06's.", "The ground state leaves out spin–orbit coupling, which is strong on Ru, and can change or remove the moments, and with them the order and any gap."]}, "run_times": {"this_calculation": ["HSE06 single point (28 atoms, 24 k-points, spin-polarised): 9.1 min on 16 vCPUs (AMD EPYC).", "PBEsol+U DFPT permittivity and Born charges with their ground state (28 atoms, 72 k-points, further k-points of its own for the field's response, spin-polarised): 2.4 min on 16 vCPUs (Intel Xeon).", "pydefect, image-charge correction: 1 s on 4 vCPUs (Intel Xeon).", "HSE06 ΔSCF core-level binding energy from a ground state and a core-hole run, with its final state rejected (112 atoms, 6 k-points, spin-polarised): 4.1 h on 32 vCPUs (Intel Xeon).", "Together these used 134 vCPU-hours."]}}